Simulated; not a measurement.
{"formula": "NaVO(PO4)", "space_group": "P2_1/c", "property": "refractive index and optical absorption", "method": {"name": "r²SCAN+U by independent particles, moved to HSE06's gap, without excitons, local fields, phonons or spin–orbit coupling", "program": "dft", "known_error": "We have no test on magnets, and in our tests on 54 other crystals with direct gaps over 1.2 eV, it missed the refractive index measured below the gap by 3% on average."}, "notes": ["The onsets share the error of HSE06's gap. In our tests on seven magnetic oxides of Ti or V, HSE06's gap was 0.9 to 2.2 eV wider than the measured one.", "Coordinates of k are in the reciprocal axes of the conventional cell.", "The remaining notes are on the crystal's structure and ground state.", "r²SCAN+U can choose the wrong magnetic order, or give one to a crystal that really has none.", "A U can give moments to a compound with one d electron that really has none, as it does the metal SrVO₃, and VO₂, whose ions really pair."], "caution": "Some of these results are doubtful; see the notes after them.", "values": {"refractive_index_at_long_wavelengths": 1.87, "electronic_permittivity": 3.48, "refractive_index_at_589_nm": 1.91, "refractive_index_at_589_nm_by_polarisation": {"nearly perpendicular to the bc plane": 1.8, "along b": 1.83, "at 4° from c": 2.09}, "birefringence_at_long_wavelengths": 0.264, "birefringence_at_589_nm": 0.296, "abbe_number": 25, "onset_of_direct_absorption_at_1_per_μm_eV": 3.22, "onset_above_band_gap_eV": 0.24, "onset_of_direct_absorption_at_10_per_μm_eV": 4.87, "direct_absorption_at_589_nm_per_μm": 0, "efficiency_of_an_ideal_solar_cell_0.5_μm_thick_by_direct_absorption_percent": 2.4}, "structure": {"cell": {"a": 6.525, "b": 8.452, "c": 7.029, "beta": 114.88}, "sites": [["Na", "4e", 0.2447, 0.0842, 0.221], ["V", "4e", 0.2542, 0.7608, 0.477], ["P", "4e", 0.2497, 0.0672, 0.7485], ["O", "4e", 0.0623, 0.1724, 0.5914], ["O", "4e", 0.1549, 0.5376, 0.3736], ["O", "4e", 0.2482, 0.6825, 0.7495], ["O", "4e", 0.3564, 0.5361, 0.1325], ["O", "4e", 0.4278, 0.1818, 0.8987]], "relaxed_in": "r²SCAN+U (U = 1 eV on V)", "starting_structure": "a measured one from the Crystallography Open Database"}, "ground_state": {"method": "r²SCAN+U", "program": "dft", "energy_above_hull_meV_per_atom": 0, "magnetic_order": "antiferromagnetic"}, "notes_on_the_results": {"notes": ["Every transition is moved up by 1.54 eV, which makes the least direct gap 2.99 eV, as in HSE06. That is also its band gap, to within 0.02 eV.", "The transition across r²SCAN+U's least direct gap, at the zone-boundary point k = (0.5, 0, 0), is forbidden or nearly so: its Kane energy 2|p|²/m is under 0.01 eV. The first transition at that point whose mean Kane energy is 1 eV or more lies 2.59 eV higher.", "Some polarisation reaches 1 per μm at 3.09 eV, and each has done so by 3.87 eV. But they don't all reach it at once until 4.41 eV.", "Up to 10 eV, the mean ε₂, smoothed, has peaks of 3.0 at 5.6 eV, 3.7 at 6.5 eV, 3.5 at 7.4 eV and 2.8 at 8.4 eV.", "Sunlight (AM1.5G) offers 2.0 mA/cm² above the band gap of 2.98 eV, of which a film 500 nm thick on a mirror, with no reflection at its front, absorbs 1.0. With only the radiative loss of a perfect absorber with that gap, a film's efficiency would be 2.4%. That is as uncertain as the absorption near the edge.", "The shift exceeds the gap that it corrects, so the strength of the absorption near the edge is uncertain. Where that absorption is strong, the index is uncertain too, even at long wavelengths. In a magnet one shift for all transitions is crude, and those within an ion's own shell, which colour many such crystals, are missing."]}, "run_times": {"this_property": ["HSE06 single point with band energies (32 atoms, 24 k-points, bands at 5 k-points, spin-polarised): 2.6 min on 16 vCPUs (AMD EPYC).", "r²SCAN+U single point with independent-particle optics, 2 runs (32 atoms, 120 k-points, spin-polarised): 2.8 min (1 k-point for the optics, 60 empty bands) and 29 min (103 empty bands) on 16 vCPUs (AMD EPYC).", "Together these used 9.3 vCPU-hours."]}}